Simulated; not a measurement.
{"material": "amorphous Si₆₁Sr₃₉ oxide", "family": "silicate glasses and oxynitrides", "design": {"base": "Si", "second": "Sr", "second_percent": 39, "third": null, "third_percent": 0, "fourth": null, "fourth_percent": 0, "nitrogen": 0}, "nominal_atomic_percent": {"O": 61.69, "Si": 23.37, "Sr": 14.94}, "method": "One cell of this glass, which learned potentials quenched from the melt and DFT then relaxed. One cell's values scatter about the glass's. Springs kept the hot anions from pairing. So fast a quench leaves more disorder than a real glass has, and the composition may really crystallise or unmix. VASP then calculated the cells in r²SCAN+rVV10 at one k-point, without spin. A learned potential proposes how the ions follow a strain or a field, and directions in which it slides are pinned. That can leave one cell's modulus a fifth too high. The moduli are Voigt's averages, an upper bound. Neighbours are counted within 1.32 times the cation's usual distance to its three nearest anions, and their means are over the cations. The mean bond length averages each kind of bond's median. The formation energy is from the elements' crystals and molecules, with no correction. The electrons' responses are plain r²SCAN's. The spectrum is of independent electrons on a finer mesh, with the empty bands raised by HSE06's shift. Tauc's line is fitted where α is 30,000 to 200,000 per cm, and no gap is given where it ends well below the cells' lowest transitions. The index is at 633 nm, from ε∞ in a finite field, with that spectrum's dispersion.", "check_against_measurements": {"summary": "Against measurements on dense films and bulk glasses of oxides and oxynitrides, this method's mean error, and its root-mean-square error in a change, were: density 1% low and 5% (45 cases); Young's modulus 18% low and 21% (29 cases); index 1% high and 3% (34 cases); dielectric constant κ 3% low and 37% (76 cases); Tauc gap 13% low and 23% (31 cases, and 1 with no value). Over amorphous materials of all sorts, they were 1% high and 2% for 50 bond lengths, and 1% high and 13% for 53 coordination numbers. No formation energy or thermal conductivity was compared.", "properties": {"density": {"bar": "met", "least_change_taken_as_resolved": "12%"}, "Young's modulus": {"bar": "missed, with an error in a change of 21% (23% among films), against a bar of 11% and 64% for predicting no change", "least_change_taken_as_resolved": "26%"}, "refractive index": {"bar": "missed, with an error in a change of 4.1% among films, against a bar of 3.5% and 19% for predicting no change", "least_change_taken_as_resolved": "7%"}, "dielectric constant κ": {"bar": "missed, with an error in a change of 37% (45% among films), against a bar of 15% and 90% for predicting no change", "least_change_taken_as_resolved": "57%"}, "Tauc gap": {"bar": "missed, with an error in a change of 23%, against a bar of 9% and 39% for predicting no change", "least_change_taken_as_resolved": "26%"}, "mean bond length": {"bar": "missed, with an error in a change of 2.7% among films, against a bar of 2% and 22% for predicting no change", "least_change_taken_as_resolved": "4%"}, "mean coordination number": {"bar": "missed, with an error in a change of 13% (15% among films), against a bar of 10% and 69% for predicting no change", "least_change_taken_as_resolved": "17%"}}}, "atoms_in_the_cell": {"O": 61, "Si": 23, "Sr": 15}, "density_g_per_cm3": 3.412, "youngs_modulus_gpa": 62.139, "mean_coordination": 5.105, "mean_bond_length_angstrom": 2.137, "formation_energy_ev_per_atom": -3.167, "static_dielectric_constant": 9.872, "refractive_index": 1.62, "tauc_gap_ev": 6.107, "bulk_modulus_gpa": 47.296, "shear_modulus_gpa": 24.254, "electronic_dielectric_constant": 2.584, "hse06_gap_between_levels_at_gamma_ev": 5.59, "failures": [], "structure_from_the_learned_potential": {"cubic_cell_side_angstrom": 11.37, "positions_angstrom": {"O": [[5.129, 0.387, 4.9], [4.156, 2.1, 3.14], [4.664, 4.49, 1.369], [3.389, 0.644, 8.71], [6.817, 7.999, 3.771], [1.476, 9.195, 1.448], [11.336, 5.47, 1.436], [3.426, 3.002, 7.394], [6.974, 5.801, 6.393], [11.324, 0.701, 5.014], [8.397, 10.893, 10.272], [0.167, 3.701, 3.387], [9.36, 8.207, 9.372], [2.611, 0.728, 5.002], [1.46, 4.735, 7.742], [8.86, 8.824, 5.465], [2.423, 4.651, 5.379], [11.09, 3.071, 0.758], [6.12, 7.757, 10.023], [1.409, 10.364, 6.642], [1.047, 9.068, 10.085], [4.266, 2.794, 10.937], [3.995, 5.54, 7.352], [10.755, 3.48, 8.713], [9.611, 5.863, 10.62], [2.256, 4.388, 0.757], [1.807, 2.719, 9.415], [8.423, 5.261, 8.362], [4.155, 8.65, 8.624], [1.715, 6.984, 0.19], [10.065, 0.777, 1.622], [5.772, 6.836, 1.18], [10.647, 8.096, 0.366], [6.707, 1.313, 8.968], [1.166, 0.802, 0.703], [0.281, 9.061, 4.775], [8.108, 7.586, 0.36], [7.19, 3.235, 7.281], [10.197, 6.941, 4.26], [5.953, 10.308, 9.412], [7.31, 1.727, 3.853], [2.985, 8.694, 5.35], [0.774, 5.135, 10.153], [3.874, 5.331, 10.249], [4.015, 6.348, 3.107], [9.153, 4.04, 2.336], [1.29, 1.494, 7.191], [6.294, 9.014, 6.144], [9.259, 4.277, 5.949], [6.397, 5.022, 3.107], [3.504, 10.947, 2.783], [10.556, 1.329, 10.326], [7.337, 10.561, 4.182], [7.294, 0.75, 6.359], [9.134, 1.57, 8.117], [6.357, 0.582, 0.219], [4.324, 9.357, 11.298], [1.027, 7.63, 6.879], [8.658, 3.315, 10.155], [9.772, 9.341, 3.02], [7.063, 5.376, 10.633]], "Si": [[8.507, 4.923, 9.939], [10.134, 8.537, 4.352], [3.749, 4.233, 0.02], [1.476, 8.823, 5.91], [11.097, 1.451, 0.576], [7.297, 9.053, 4.866], [9.781, 2.382, 9.384], [7.563, 1.683, 7.648], [2.529, 1.848, 8.202], [6.75, 0.585, 4.791], [0.872, 3.977, 9.054], [1.133, 5.485, 0.328], [2.894, 4.499, 6.873], [5.232, 5.712, 2.298], [7.993, 4.661, 6.826], [6.693, 6.886, 11.239], [9.5, 7.505, 10.781], [3.837, 0.706, 3.858], [6.904, 0.087, 10.153], [10.719, 4.042, 2.03], [0.901, 8.458, 0.181], [1.243, 0.482, 5.9], [5.014, 9.048, 9.907]], "Sr": [[8.394, 6.333, 2.855], [8.3, 10.513, 1.542], [7.588, 7.814, 7.778], [9.639, 2.377, 4.34], [4.903, 6.853, 5.387], [6.342, 2.702, 1.875], [3.701, 8.655, 2.187], [4.256, 10.374, 6.951], [5.277, 3.912, 8.876], [0.556, 10.845, 2.835], [2.632, 3.909, 3.192], [0.056, 5.517, 5.639], [10.611, 10.317, 9.127], [2.392, 7.101, 8.918], [3.482, 0.441, 0.014]]}}, "structure_relaxed_by_dft": {"cubic_cell_side_angstrom": 11.263, "positions_angstrom": {"O": [[5.049, 0.41, 4.873], [4.163, 2.021, 2.977], [4.638, 4.405, 1.374], [3.348, 0.587, 8.73], [6.74, 7.922, 3.71], [1.438, 9.234, 1.388], [11.217, 5.446, 1.46], [3.444, 2.948, 7.4], [6.922, 5.782, 6.313], [11.153, 0.711, 5.044], [8.355, 10.81, 10.116], [0.118, 3.588, 3.306], [9.269, 8.094, 9.257], [2.527, 0.835, 4.879], [1.47, 4.69, 7.681], [8.785, 8.78, 5.403], [2.418, 4.508, 5.321], [10.924, 3.099, 0.638], [6.047, 7.614, 9.92], [1.454, 10.293, 6.57], [1.029, 8.961, 9.929], [4.267, 2.784, 10.76], [3.985, 5.487, 7.272], [10.623, 3.482, 8.662], [9.514, 5.768, 10.555], [2.237, 4.341, 0.741], [1.778, 2.72, 9.402], [8.213, 5.157, 8.354], [4.135, 8.528, 8.489], [1.737, 6.967, 0.274], [9.973, 0.791, 1.57], [5.672, 6.776, 1.224], [10.542, 8.024, 0.362], [6.616, 1.305, 8.866], [1.233, 0.931, 0.791], [0.301, 9.009, 4.706], [8.009, 7.518, 0.369], [7.108, 3.178, 7.121], [10.116, 6.876, 4.209], [5.931, 10.165, 9.296], [7.219, 1.769, 3.834], [2.993, 8.62, 5.258], [0.772, 5.173, 10.062], [3.873, 5.348, 10.182], [3.89, 6.222, 3.115], [8.99, 3.995, 2.251], [1.297, 1.5, 7.179], [6.227, 8.975, 6.072], [9.224, 4.269, 5.942], [6.323, 4.979, 3.156], [3.457, 10.772, 2.779], [10.535, 1.265, 10.188], [7.243, 10.479, 4.068], [7.233, 0.677, 6.288], [9.061, 1.536, 8.011], [6.307, 0.545, 0.219], [4.279, 9.234, 11.184], [1.021, 7.564, 6.797], [8.547, 3.196, 10.112], [9.69, 9.269, 2.958], [6.977, 5.248, 10.67]], "Si": [[8.4, 4.81, 9.921], [10.052, 8.474, 4.293], [3.736, 4.199, 0.012], [1.493, 8.755, 5.833], [11.026, 1.468, 0.545], [7.224, 8.988, 4.792], [9.697, 2.32, 9.301], [7.488, 1.646, 7.549], [2.524, 1.822, 8.226], [6.668, 0.59, 4.727], [0.85, 3.971, 9.001], [1.131, 5.47, 0.359], [2.898, 4.416, 6.82], [5.145, 5.627, 2.33], [7.912, 4.624, 6.764], [6.593, 6.788, 11.179], [9.4, 7.414, 10.681], [3.798, 0.689, 3.789], [6.847, 0.082, 10.032], [10.566, 3.997, 1.965], [0.888, 8.421, 0.161], [1.227, 0.526, 5.866], [4.965, 8.923, 9.792]], "Sr": [[8.306, 6.284, 2.82], [8.229, 10.402, 1.478], [7.463, 7.77, 7.72], [9.519, 2.371, 4.354], [4.846, 6.802, 5.336], [6.43, 2.723, 1.798], [3.587, 8.501, 2.155], [4.232, 10.305, 6.915], [5.3, 3.964, 8.785], [0.56, 10.824, 2.834], [2.584, 3.765, 3.141], [0.1, 5.465, 5.573], [10.52, 10.198, 8.918], [2.368, 7.017, 8.835], [3.538, 0.446, 0.14]]}}, "run_times": ["melt and quench on the learned potential PET-MAD-S 1.6, 6 runs (99 to 102 atoms): 4,950 to 6,303 s each on 4 vCPUs (AMD EPYC).", "r²SCAN+rVV10 relaxation in VASP, 6 runs (99 to 102 atoms): 236 to 818 s each on 16 vCPUs (AMD EPYC, Intel Xeon).", "r²SCAN response to a field in VASP, 4 runs (99 to 102 atoms): 715 to 2,137 s each on 16 vCPUs (AMD EPYC, Intel Xeon).", "r²SCAN response to a field in VASP (again, by damped steps, as the Born charges had missed their sum rule) (99 atoms): 1,037 s on 16 vCPUs (AMD EPYC).", "r²SCAN+rVV10 force constants in VASP, 4 runs (99 to 102 atoms): 512 to 651 s each on 16 vCPUs (AMD EPYC, Intel Xeon).", "r²SCAN+rVV10 elastic constants in VASP, 6 runs (99 to 102 atoms): 709 to 1,229 s each on 16 vCPUs (AMD EPYC, Intel Xeon).", "HSE06 levels in VASP, 4 runs (99 to 102 atoms): 155 to 269 s each on 16 vCPUs (AMD EPYC, Intel Xeon).", "r²SCAN optical spectrum in VASP, 4 runs (99 to 102 atoms): 452 to 898 s each on 16 vCPUs (AMD EPYC, Intel Xeon)."]}